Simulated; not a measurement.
{"defect": "Cl in place of N", "place": "in the electrode's outer plane at interface 1", "stack": "amorphous HfO₂ between TiN(001) electrodes with 5.2 more O per nm²", "series": ["The electrode's outermost N site at interface 1, in a stack of amorphous HfO₂ between TiN(001) electrodes with 5.2 more O per nm², by what takes it", "Cl in place of N, in a stack of amorphous HfO₂ between TiN(001) electrodes with 5.2 more O per nm², by its depth"], "model": "The clean cell has 301 atoms and an area of 116 Å², with sides of 10.8 and 10.8 Å. It repeats the electrode and the oxide with no vacuum, so it's a shorted capacitor with two interfaces, whose outer planes of metal are 20.0 Å apart. The electrode is 5 atomic planes of rock-salt TiN(001). It has r²SCAN's lattice. The oxide has 6 O atoms beyond its formula for each interface. So thin a glass lies partly in layers along the electrodes. In r²SCAN this glass's bands lie about 0.3 eV higher in its middle than near its faces, which a charged defect feels, and which the given edges average out. The learned potential PET-MAD melted the oxide and cooled it over 19 ps to its bulk's density, with springs that kept the electrode whole and the layers from mixing. r²SCAN took the lowest of 3 such stacks, tried 14 local disturbances on it (none of the last round lowered it by over 0.06 eV), and relaxed its atoms and period. It is one model, and a real interface has many structures. A barrier comes from a straight line through the oxide's inner potentials, extended towards the metal, though in a glass they can bend. ", "method": "Plane-wave PAW DFT, with waves that fade out about a cutoff of 510 eV and end at 561, a shifted 2×2×1 k-mesh and 0.2 eV of Gaussian smearing, extrapolated to none. The meta-GGA r²SCAN relaxed all the atoms. The screened hybrid HSE06, the meta-GGA LAK and the GGA PBEsol are single points on its structures. Each functional's last run had a search for lower electronic states, and a free spin unless a note says otherwise. A hybrid gives the oxide the widest gap of these, and is the least suited to the metal. The learned potential PET-MAD relaxed 11 starts at this site. r²SCAN relaxed 3 of the resulting forms. Before r²SCAN's lowest form was chosen, another learned potential relaxed 64 distortions of the best so far, and r²SCAN relaxed 2 of the new forms that it gave. The lattice is the clean stack's. Every formation energy includes r²SCAN's step to a 4×4×1 mesh, which is +0.15 eV. The oxide's band edges are its bulk's in the same functional, lined up by the potential at its inner atoms. A glass's lie in the tails of its bands. The cell is neutral, so any charge on the defect comes from the electrodes, whose Fermi level sets it. Every value is for this cell's 8.6 × 10¹³ defects per cm², with no correction to a lone defect. Inside the oxide that density favours smaller charges, lowers a positive defect's levels and raises a negative one's. No value has vibrations or temperature.", "known_errors": "Against 10 measured barriers for electrons, in stacks with stoichiometric interfaces, HSE06 was 1.34 eV off on average (42% of their size), mostly too low. That failed our check, as it did no better between like cases than predicting no change. Against 8 measured barriers for electrons, in stacks with oxidised interfaces, HSE06 was 0.80 eV off on average (25% of their size), mostly too low. That failed our check, as it did no better between like cases than predicting no change. A defect's shift of the barrier had the measured sign in 9 of 9 cases in HSE06, as a median over sites, though 7 of those medians were under 0.1 eV. No formation energy or size of a shift was checked. Where this model's barriers differ from a real gate's, a defect inside the oxide can take another charge there, and its energy differs by about its charge times that. In r²SCAN, doubling the cell's area (at one k-point) lowered the formation energies of charged defects inside the oxide by 0.07 to 0.21 eV in HfO₂ (four cases, averaging 3.5% of their mean size) and by 0.4 to 0.5 eV in SiO₂ (three, 23%). It moved two in amorphous Al₂O₃ by −0.1 and +0.7 eV, the second of which had rebuilt the small cell's glass, and two at an interface by up to 0.06 eV. A harder search, from other random starts, agreed within 0.02 eV in 22 of 23 sampled cases, and lowered one O vacancy in a glass by 1.4 eV (23%). Both used only PET-MAD. Further starts from another learned potential lowered 5 of 50 cases by over 0.1 eV, by a median of 0.4 eV (19%) and up to 4.8, and the method says whether this case had those. No search annealed, so a lower form can still be missed, above all in a glass.", "notes": ["In r²SCAN Ti126 has left its site, in the electrode's outer plane at interface 1, for a place 2.7 Å away and 2.1 Å from the electrode's outer plane at interface 1. So the values are of the defect together with that rearrangement.", "The barrier's shift is this form's, and not the defect's in general. In r²SCAN another form, in which no atom has left its site, is 1.63 eV higher, and at this cell's density shifts it by −0.15 eV instead of −0.30."], "conventions": "A formation energy exchanges atoms with Cl₂ molecules and N₂ molecules. Edges and peaks count from the Fermi level, and the near atoms' places from the defect, with z rising through the oxide from interface 1 to 2. The barrier runs from the Fermi level to the oxide's conduction edge. The bands' shift fades towards a far electrode because the two are shorted. The barrier's shift follows that of the bands back to the nearer interface, and a positive one raises the electrode's effective work function.", "the_site_in_the_clean_stack_in_r²SCAN": [{"atom": "N114", "bonds_angstrom": ["Ti 2.09", "Ti 2.11", "Ti 2.11", "Ti 2.14", "Ti 2.19", "Hf 2.82"], "bader_charge": -1.7}], "formation_energy_eV": {"HSE06": 0.84, "LAK": 1.31, "r²SCAN": 0.88, "PBEsol": 0.52}, "shift_of_that_barrier_eV": {"HSE06": -0.36, "LAK": -0.32, "r²SCAN": -0.3, "PBEsol": -0.27}, "agreement_of_the_functionals": {"formation_energy": "the same sign in all, with a spread of 0.79 eV, or 89% of its mean size", "shift_of_the_barrier": "the same sign in all, with a spread of 0.09 eV, or 29% of its mean size"}, "relaxed_structure": {"r²SCAN": {"bonds_angstrom": {"Cl302": {"Ti125": 2.4, "Ti119": 2.4, "Ti96": 2.51, "Ti118": 2.55, "Hf262": 2.9}}, "new_bonds_between_host_atoms_angstrom": {"Ti126–O213": 1.89, "Ti126–O220": 2.22, "Ti126–O275": 1.99, "Ti126–O295": 1.96, "N127–Hf164": 2.53, "Hf164–O287": 1.99}, "broken_bonds_angstrom": {"N92–Ti126": 4.8, "N106–Ti126": 3.69, "N122–Ti126": 4.77, "Hf164–O213": 3.06, "Hf164–O233": 3.55, "Hf262–O295": 2.89}, "largest_move_of_a_host_atom_angstrom": {"within 5 Å": 2.73, "beyond": 0.5}, "near_atoms_angstrom": {"Cl302": [0.0, 0.0, 0.0], "Ti125": [0.52, -2.34, 0.14], "Ti119": [-0.28, 2.37, -0.27], "Ti96": [0.17, 0.03, -2.5], "Ti118": [2.49, 0.54, -0.09], "O265": [-1.5, -0.08, 2.34], "O188": [0.15, -2.05, 1.95], "O295": [-0.5, 2.26, 1.65], "Hf262": [0.69, -0.1, 2.82], "N115": [-2.32, 1.82, -0.29], "N122": [-1.43, -2.59, -0.33], "O282": [2.37, 0.55, 1.84], "N92": [-1.86, -0.36, -2.43], "N113": [2.65, -1.59, -0.26], "N91": [0.61, -2.01, -2.28], "N85": [-0.22, 2.13, -2.33], "N108": [1.87, 2.54, -0.31]}}}, "other_minima_without_the_electronic_search": {"r²SCAN": [{"eV_higher": 0.16, "bonded_to": "four Ti and one Hf"}, {"eV_higher": 1.47, "bonded_to": "five Ti and one Hf"}, {"eV_higher": 1.63, "bonded_to": "five Ti and one Hf"}, {"eV_higher": 1.79, "bonded_to": "five Ti and one Hf"}]}, "electrons": {"HSE06": {"bader_charges": {"Cl302": -0.76, "Ti119": 2.03, "Ti96": 1.85, "Hf262": 2.74}, "their_changes_from_the_clean_stack": {"Ti125": -0.04, "Ti119": -0.05, "Ti96": -0.09, "Ti118": -0.05, "Hf262": -0.02}, "spin_on_the_near_atoms_muB": 0.0, "shift_of_the_oxide's_bands_eV_by_distance_from_that_interface": {"4 Å": -0.34, "7 Å": -0.26, "10 Å": -0.23, "13 Å": -0.19, "16 Å": -0.12}}, "LAK": {"bader_charges": {"Cl302": -0.77, "Ti119": 2.04, "Ti96": 1.88, "Ti118": 2.07, "Hf262": 2.74}, "their_changes_from_the_clean_stack": {"Ti125": -0.04, "Ti119": -0.05, "Ti96": -0.08, "Ti118": -0.05, "Hf262": -0.02}, "spin_on_the_near_atoms_muB": 0.0, "shift_of_the_oxide's_bands_eV_by_distance_from_that_interface": {"4 Å": -0.29, "7 Å": -0.23, "10 Å": -0.2, "13 Å": -0.16, "16 Å": -0.1}}, "r²SCAN": {"bader_charges": {"Cl302": -0.75, "Ti125": 2.03, "Ti119": 1.97, "Ti96": 1.81, "Ti118": 2.01, "Hf262": 2.69}, "their_changes_from_the_clean_stack": {"Ti125": -0.04, "Ti119": -0.05, "Ti96": -0.08, "Ti118": -0.05, "Hf262": -0.02}, "spin_on_the_near_atoms_muB": 0.0, "shift_of_the_oxide's_bands_eV_by_distance_from_that_interface": {"4 Å": -0.28, "7 Å": -0.22, "10 Å": -0.19, "13 Å": -0.15, "16 Å": -0.09}}, "PBEsol": {"bader_charges": {"Cl302": -0.71, "Ti125": 1.92, "Ti119": 1.86, "Ti96": 1.71, "Ti118": 1.9, "Hf262": 2.58}, "their_changes_from_the_clean_stack": {"Ti125": -0.03, "Ti119": -0.05, "Ti96": -0.07, "Ti118": -0.04, "Hf262": -0.02}, "spin_on_the_near_atoms_muB": 0.0, "shift_of_the_oxide's_bands_eV_by_distance_from_that_interface": {"4 Å": -0.25, "7 Å": -0.19, "10 Å": -0.17, "13 Å": -0.14, "16 Å": -0.08}}}, "run_times": ["search of the defect's forms with the learned potential PET-MAD (301 atoms): 200 s on 16 vCPUs (AMD EPYC).", "relaxation with r²SCAN, 6 runs (301 atoms): 154 to 2,433 s each on 16 vCPUs (AMD EPYC, AMD EPYC 9755, Intel Xeon, Intel Xeon 6975P-C).", "single point with r²SCAN, 4 runs (301 atoms): 286 to 935 s each on 32 vCPUs (AMD EPYC).", "relaxations with a learned potential, and not DFT (301 atoms): 16 s on one shared H100.", "relaxation with r²SCAN (301 atoms): 23 s on one H100.", "single point with HSE06 (301 atoms): 254 s on one H200.", "single point with HSE06 (301 atoms): 324 s on one H100.", "single point with LAK, 2 runs (301 atoms): 704 to 2,282 s each on 32 vCPUs (AMD EPYC, AMD EPYC 9755).", "single point with PBEsol, 2 runs (301 atoms): 631 to 1,740 s each on 32 vCPUs (AMD EPYC, AMD EPYC 9755)."]}